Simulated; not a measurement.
{"subject": "Segregation of Mo to the coincidence interface of Ru(0001) with β-Si3N4(0001)", "series": ["Guests at the coincidence interface of Ru(0001) with β-Si3N4(0001), in which the guest changes", "Mo at the interfaces of Ru (hcp), in which the other material or the faces that meet changes"], "method": "Plane-wave PAW r²SCAN, at a cutoff of 510 eV, with no spin–orbit coupling, zero-point energy or entropy. The periodic cell has 318 sites and one guest for every 1.58 nm² of the interface, 13.5 Å from its images. Its size is fixed, and its second interface, whose atoms are held, is 12.5 Å away across the Ru. The learned potential PET-MAD proposed forms at the interface from 33 starts. r²SCAN relaxed 8 of those forms, mostly the likeliest to be lowest. The perfect crystal, in a cell of 96 sites, was searched likewise. The starts had the guest both on sites and in holes, and an atom that it replaces goes to the perfect crystal. A guest beside a vacancy wasn't tried, and a large one may lie lower there. Nor was it tried on the sites of the Si3N4 or inside that, where it may lie lower. Relaxations ran to 0.015 eV/Å, looser than the program's default, on 2 k-points with a Gaussian smearing of 0.25 eV. Each energy is a single point on 16 k-points, at a smearing of 0.15 eV, with a search for lower electronic states, extrapolated to no smearing. In those the program solves a few k-points and interpolates to the rest, which isn't its default, and the search's trials take a coarser mesh. The other cells' meshes are about as dense. The other methods are such single points on r²SCAN's lowest structures, scaled to their own volume of Ru: PBEsol (480 eV, lengths × 0.9954) and RPBE (480 eV, lengths × 1.0116). Neighbours are an element's atoms up to 1.25 times as far as its nearest. A segregation energy is a form's energy less that of the guest's lowest form in the perfect crystal, so a negative one means that the interface binds it. Whether the guest would dissolve or precipitate isn't tested.", "known_errors": "In our tests on 6 cases at interfaces, twice the area moved the lowest segregation energy by 0.04 eV on average (8% of the mean size, and at most 0.11 eV), and the change in the work of separation by 0.07 eV on average (8% of the mean size, and at most 0.18 eV). Harder searches on other potentials found a form over 0.05 eV lower, in the bulk or at the interface, in none of 20 random cases, and on the faces in 4 of 20. None of those tests had a compound wire or SiO2. ", "lab_check": "Too few measurements could be compared to pass or fail our segregation energies at interfaces. Against the only one, a loosely measured enthalpy at Al's interface with Al₂O₃, r²SCAN bound the guest too weakly, by 57% of the measured size.", "clean_interface": {"method": "r²SCAN", "surface_cells_of_wire_and_partner": [25, 3], "angle_between_their_shortest_lattice_vectors_deg": 30.0, "wire_strain_percent": 0, "partner_principal_strains_percent": [2.6, 2.6], "wire_thickness_A": 12.5, "partner_thickness_A": 12.0, "wire_atoms_in_a_full_layer": 25, "wire_atoms_added_at_the_interface": 0, "wires_outer_layers": [{"atoms": 25, "spacing_from_the_partners_first_layer_A": 2.01}], "pairs_across_the_interface": {"Ru-N": {"shortest_A": 2.09, "within_2.6_A": {"pairs_per_nm2": 11.4, "mean_A": 2.26}}, "Ru-Si": {"shortest_A": 2.3, "within_3.08_A": {"pairs_per_nm2": 17.1, "mean_A": 2.69}}}, "work_of_separation_J_m2": 2.63, "work_of_parting_one_layer_within_the_wire_J_m2": 5.14, "found_by": "learned potentials' searches over translations and the number of the wire's atoms, with the lowest forms relaxed in r²SCAN. The orientation and termination were chosen, and the interface was kept sharp."}, "in_the_perfect_crystal": [{"form": "in place of Ru", "r²SCAN": {"site_without_the_guest": {"neighbours": "12 Ru at a mean 2.67 Å", "Voronoi_volume_A3": 13.5}, "guest_to_neighbours_A": {"Ru": [2.65, 2.65, 2.65, 2.65, 2.65, 2.65, 2.72, 2.72, 2.72, 2.72, 2.72, 2.72]}, "guest_Voronoi_volume_A3": 13.7, "largest_move_of_the_host_A": 0.02, "guest_Bader_charge_e": 0.85, "guest_Hirshfeld_moment_muB": 0.0}, "PBEsol": {"guest_Hirshfeld_moment_muB": 0.0}, "RPBE": {"guest_Hirshfeld_moment_muB": 0.0}}], "at_the_interface": [{"form": "in place of Ru, 1.0 Å from the plane", "such_places_per_nm2": 1.89, "r²SCAN": {"site_without_the_guest": {"neighbours": "1 N at a mean 2.15 Å and 9 Ru at a mean 2.68 Å", "Voronoi_volume_A3": 14.2}, "guest_to_neighbours_A": {"N": [2.1], "Ru": [2.61, 2.64, 2.69, 2.71, 2.72, 2.73, 2.74, 2.78, 2.8]}, "guest_Voronoi_volume_A3": 14.5, "largest_move_of_the_host_A": 0.08, "guest_Bader_charge_e": 1.02, "guest_Hirshfeld_moment_muB": 0.0, "segregation_energy_eV": -0.53}, "PBEsol": {"guest_Hirshfeld_moment_muB": 0.0}, "RPBE": {"guest_Hirshfeld_moment_muB": 0.0}}, {"form": "in place of Ru, 0.9 Å from the plane", "such_places_per_nm2": 1.89, "r²SCAN": {"site_without_the_guest": {"neighbours": "1 N at a mean 2.19 Å and 9 Ru at a mean 2.68 Å", "Voronoi_volume_A3": 14.1}, "guest_to_neighbours_A": {"N": [2.15], "Ru": [2.62, 2.64, 2.66, 2.68, 2.7, 2.71, 2.73, 2.75, 2.77]}, "guest_Voronoi_volume_A3": 14.2, "largest_move_of_the_host_A": 0.07, "guest_Bader_charge_e": 1.01, "guest_Hirshfeld_moment_muB": 0.0, "segregation_energy_eV": -0.46}}, {"form": "in place of Ru, 3.1 Å from the plane", "such_places_per_nm2": 1.89, "r²SCAN": {"site_without_the_guest": {"neighbours": "12 Ru at a mean 2.65 Å", "Voronoi_volume_A3": 13.2}, "guest_to_neighbours_A": {"Ru": [2.55, 2.56, 2.57, 2.65, 2.66, 2.66, 2.7, 2.71, 2.71, 2.73, 2.73, 2.73]}, "guest_Voronoi_volume_A3": 13.3, "largest_move_of_the_host_A": 0.03, "guest_Bader_charge_e": 0.91, "guest_Hirshfeld_moment_muB": 0.0, "segregation_energy_eV": -0.39}}, {"form": "in place of Ru, 3.0 Å from the plane", "such_places_per_nm2": 1.89, "r²SCAN": {"site_without_the_guest": {"neighbours": "12 Ru at a mean 2.67 Å", "Voronoi_volume_A3": 13.4}, "guest_to_neighbours_A": {"Ru": [2.53, 2.58, 2.63, 2.66, 2.67, 2.68, 2.71, 2.71, 2.74, 2.74, 2.74, 2.75]}, "guest_Voronoi_volume_A3": 13.6, "largest_move_of_the_host_A": 0.04, "guest_Bader_charge_e": 0.91, "guest_Hirshfeld_moment_muB": 0.0, "segregation_energy_eV": -0.36}}, {"form": "in place of Ru, 3.1 Å from the plane", "such_places_per_nm2": 1.89, "r²SCAN": {"site_without_the_guest": {"neighbours": "12 Ru at a mean 2.67 Å", "Voronoi_volume_A3": 13.4}, "guest_to_neighbours_A": {"Ru": [2.6, 2.63, 2.65, 2.66, 2.68, 2.69, 2.69, 2.69, 2.7, 2.71, 2.73, 2.76]}, "guest_Voronoi_volume_A3": 13.6, "largest_move_of_the_host_A": 0.05, "guest_Bader_charge_e": 0.9, "guest_Hirshfeld_moment_muB": 0.0, "segregation_energy_eV": -0.35}}, {"form": "in place of Ru, 1.0 Å from the plane", "such_places_per_nm2": 1.89, "r²SCAN": {"site_without_the_guest": {"neighbours": "1 N at a mean 2.49 Å, 9 Ru at a mean 2.68 Å and 1 Si at a mean 2.62 Å", "Voronoi_volume_A3": 14.9}, "guest_to_neighbours_A": {"N": [2.42], "Ru": [2.55, 2.6, 2.64, 2.67, 2.68, 2.69, 2.72, 2.83, 2.87], "Si": [2.68]}, "guest_Voronoi_volume_A3": 15.0, "largest_move_of_the_host_A": 0.08, "guest_Bader_charge_e": 0.88, "guest_Hirshfeld_moment_muB": 0.0, "segregation_energy_eV": -0.29}}, {"form": "in place of Ru, 1.0 Å from the plane (the tightest site)", "such_places_per_nm2": 1.89, "r²SCAN": {"site_without_the_guest": {"neighbours": "1 N at a mean 2.09 Å, 1 Si at a mean 2.44 Å and 9 Ru at a mean 2.68 Å", "Voronoi_volume_A3": 12.8}, "guest_to_neighbours_A": {"N": [2.05], "Si": [2.53], "Ru": [2.55, 2.58, 2.61, 2.68, 2.68, 2.7, 2.79, 2.81, 2.9]}, "guest_Voronoi_volume_A3": 13.0, "largest_move_of_the_host_A": 0.11, "guest_Bader_charge_e": 1.0, "guest_Hirshfeld_moment_muB": 0.0, "segregation_energy_eV": -0.29}}, {"form": "in place of Ru, 1.0 Å from the plane (the roomiest site)", "such_places_per_nm2": 1.89, "r²SCAN": {"site_without_the_guest": {"neighbours": "9 Ru at a mean 2.66 Å, 4 N at a mean 3.35 Å and 2 Si at a mean 3.29 Å", "Voronoi_volume_A3": 15.1}, "guest_to_neighbours_A": {"Ru": [2.58, 2.6, 2.62, 2.63, 2.64, 2.64, 2.69, 2.82, 2.87], "N": [2.98, 2.99, 3.58, 3.67], "Si": [3.04, 3.52]}, "guest_Voronoi_volume_A3": 15.1, "largest_move_of_the_host_A": 0.08, "guest_Bader_charge_e": 0.85, "guest_Hirshfeld_moment_muB": 0.0, "segregation_energy_eV": -0.22}}], "lowest_form": {"segregation_energy_eV": {"r²SCAN": -0.53, "PBEsol": -0.51, "RPBE": -0.47}, "agreement": "The methods agree on the sign. In r²SCAN, PBEsol and RPBE the interface binds the guest. They span 0.06 eV, or 11% of the largest."}, "cohesion": {"method": "The cell is parted between its two materials by 13 Å of vacuum, with a dipole correction, and relaxed. The change in the work of separation is the guest's energy on the faces less that in its lowest form at the interface (Rice and Wang's measure), so a positive one strengthens it and a negative one embrittles it. This is ideal brittle parting, with no plasticity, and it matters only as far as the guest gathers there. r²SCAN relaxed 5 of the potential's forms on the faces. The two materials stay joined at the cell's second interface.", "lab_check": "This sort missed its lab check, of the sign of a guest's effect on adhesion. With the guest in the lowest form that counted on either face, r²SCAN (in some cases r²SCAN+rVV10) had the right sign in 12 of 13 cases where it lowers a measured adhesion, and in 6 of 11 where it raises one (3 of 11 before we found values on oxides' faces unsound, and stopped counting them). With the guest kept on the wire's face those were 9 of 13 and 9 of 11. Most of the measurements are loose, and a bare face can be far more reactive than a real one.", "doubts": ["Some of these results are doubtful; see the notes after them."], "with_the_guest_on_the_face_of_the_wire": {"form": "in place of Ru, 2.0 Å beneath the outermost plane of the face of Ru", "r²SCAN": {"site_without_the_guest": {"neighbours": "12 Ru at a mean 2.66 Å", "Voronoi_volume_A3": 13.2}, "guest_to_neighbours_A": {"Ru": [2.56, 2.56, 2.56, 2.68, 2.69, 2.69, 2.71, 2.71, 2.71, 2.71, 2.72, 2.72]}, "guest_Voronoi_volume_A3": 13.4, "largest_move_of_the_host_A": 0.04, "guest_Bader_charge_e": 0.92, "guest_Hirshfeld_moment_muB": 0.0, "change_in_work_function_eV": -0.03, "segregation_energy_eV": -0.44}, "PBEsol": {"guest_Hirshfeld_moment_muB": 0.0}, "RPBE": {"guest_Hirshfeld_moment_muB": 0.0}, "change_in_work_of_separation_eV_per_guest": {"r²SCAN": 0.09, "PBEsol": 0.11, "RPBE": 0.07}, "at_this_coverage": {"r²SCAN": {"J_m2": 0.01, "percent_of_the_clean_work": 0.3}}, "agreement": "The methods agree on the sign. In r²SCAN, PBEsol and RPBE it raises the work of separation of the interface. They span 0.04 eV, or 36% of the largest."}, "with_the_guest_on_the_face_of_the_other_material": {"form": "added, 0.4 Å beyond the outermost plane of the face of Si3N4", "r²SCAN": {"guest_to_neighbours_A": {"N": [1.97, 2.22], "Si": [2.49, 2.53]}, "largest_move_of_the_host_A": 0.52, "guest_Bader_charge_e": 1.25, "guest_Hirshfeld_moment_muB": 2.15, "change_in_work_function_eV": -0.19, "segregation_energy_eV": 1.18}, "PBEsol": {"guest_Hirshfeld_moment_muB": 1.94}, "RPBE": {"guest_Hirshfeld_moment_muB": 2.05}, "change_in_work_of_separation_eV_per_guest": {"r²SCAN": 1.7, "PBEsol": 1.99, "RPBE": 1.96}, "at_this_coverage": {"r²SCAN": {"J_m2": 0.17, "percent_of_the_clean_work": 6.5}}, "agreement": "The methods agree on the sign. In r²SCAN, PBEsol and RPBE it raises the work of this parting, which isn't the easiest. They span 0.29 eV, or 15% of the largest."}, "notes_on_the_results": {"doubts": ["So its faces are metastable, and the value of a guest that disturbs them is unsure by up to about 0.7 eV.", "The bare Si3N4 is rough and soft. "]}}, "structure": {"about": "The lowest form at the interface, relaxed in r²SCAN, in Å, from the guest outwards. The interface is normal to z.", "cell": [[13.522, 0.0, 0.0], [-6.761, 11.71, 0.0], [0.0, 0.0, 24.551]], "atoms": "Mo 0.00 0.00 0.00; N -0.35 -0.89 1.87; Ru -1.36 -2.22 -0.07; Ru 2.62 0.07 -0.28; Ru 1.29 -0.75 -2.24; Ru -0.05 1.60 -2.19; Ru -1.33 -0.75 -2.24; Ru -2.71 0.06 -0.30; Ru 1.44 -2.33 -0.17; Ru 1.35 2.43 -0.08; Ru -1.46 2.38 -0.08; Si 0.32 -2.48 1.92; Si -0.77 0.01 3.28; Si 2.87 -0.63 1.89; N -0.04 1.61 3.20; N 2.08 -2.24 1.97; Ru -0.04 -3.09 -2.18; Ru 2.63 1.65 -2.23; Ru -2.74 1.61 -2.24; Si -3.41 0.18 1.89; N 2.31 2.56 1.83; Si 1.72 1.77 3.25; N 2.42 0.18 3.35; N -2.49 0.17 3.36; N -2.05 3.16 1.83; Ru -0.04 0.05 -4.34; Ru 3.91 2.36 -0.07; Si -1.06 3.04 3.25; Ru -2.73 -3.05 -2.15; Ru -4.08 -2.22 -0.04; Ru 4.03 -0.75 -2.24; Ru -0.05 4.67 -0.29; Ru 2.72 -3.13 -2.19; Ru -0.02 -4.70 -0.13; Ru 1.31 3.93 -2.25; Ru -1.44 3.89 -2.25; Ru 4.12 -2.30 -0.01; N -0.13 -3.37 3.32; Ru -4.16 2.26 -0.18; Ru -4.12 -0.76 -2.25; N -0.27 -0.88 4.72; N -4.54 -1.18 1.83; N 4.61 -0.91 1.83; Ru 2.66 0.05 -4.32; Ru 1.31 -2.33 -4.33; Ru -1.38 -2.31 -4.33; N -4.42 1.67 1.96; Ru -2.74 0.04 -4.33; Ru 1.30 2.38 -4.36; Ru -1.39 2.37 -4.35; Si 3.25 -3.60 1.93; Ru -2.63 -4.58 -0.11; Ru 5.29 0.01 -0.04; Si 0.44 -2.50 4.73; Si -3.75 3.33 1.91; Ru -2.68 4.66 -0.07; Ru 2.67 -4.80 -0.11; Ru 2.60 4.84 -0.18; Si 3.31 3.96 1.91; Ru -5.51 -0.05 -0.02; N -0.05 4.45 3.35; Si 0.42 5.24 1.88; Si 2.93 -0.70 4.75; N -2.24 -4.82 1.93; N 2.21 -2.31 4.72; N 2.26 -5.00 1.93; N 2.22 2.64 4.70; Si -1.14 -4.82 3.23; Si -3.52 0.17 4.75; Ru 5.32 1.59 -2.15; N -2.07 3.04 4.70; Ru -1.39 -5.42 -2.18; Ru 1.32 -5.44 -2.18; Ru 4.02 3.95 -2.19; Ru -4.11 3.94 -2.19; N 2.21 5.36 1.96; Ru -5.52 1.57 -2.19; Si -0.76 -0.01 6.15; Ru -0.04 -4.64 -4.30; N -0.04 1.60 6.13; Ru 4.03 -2.32 -4.30; Si -5.06 -2.09 3.22; Ru 4.01 2.39 -4.33; Ru -4.10 -2.31 -4.31; Ru -0.05 4.72 -4.32; Si -3.95 -4.65 1.93; Ru -4.12 2.38 -4.32; Ru 5.37 -3.12 -2.13; N 4.29 -3.69 3.33; Si 5.67 -0.91 3.22; Si 1.72 1.79 6.14; Si -6.18 1.35 1.93; N -4.39 -3.71 3.33; Ru 1.30 -0.75 -6.47; N 2.45 0.17 6.18; N -4.55 -1.27 4.70; Ru -1.39 -0.75 -6.49; N -2.52 0.16 6.19; Ru -0.04 1.60 -6.49; N 4.69 -0.87 4.70; N -4.55 1.61 4.72; N 4.31 4.02 3.31; N -4.31 4.16 3.31; Si 3.26 -3.73 4.75; Si -3.83 3.23 4.72; Ru 5.37 0.04 -4.31; Ru 2.68 -4.66 -4.31; Ru -2.74 -4.63 -4.31; Si -1.08 3.03 6.13; Ru 2.67 4.74 -4.33; Ru -5.47 0.03 -4.31; Ru -2.75 4.72 -4.33; N -0.06 -3.34 6.16; N -2.08 -4.78 4.72; Si 3.27 4.07 4.72; Ru 6.69 -0.73 -2.13; Ru 6.72 -2.31 -0.14; Ru 4.04 -5.46 -2.15; Si 0.46 5.33 4.75; Ru -0.04 -3.06 -6.47; Ru 5.44 -4.70 -0.04; Ru 2.66 1.61 -6.49; Ru -2.75 1.61 -6.47; Ru -5.51 4.72 -0.13; N 2.21 -5.15 4.72; Ru -6.93 2.44 -0.11; N -6.79 0.49 3.33; N 2.22 5.51 4.72; N -0.05 4.47 6.18; Si -3.83 -4.58 4.75; N -0.28 -0.88 7.58; Ru 2.65 -3.09 -6.46; Ru 4.01 -0.74 -6.49; Ru -2.75 -3.09 -6.47; Ru 1.32 3.94 -6.48; Ru -4.10 -0.75 -6.49; Ru -1.41 3.94 -6.49; N -6.90 2.91 1.93; N 6.72 -2.30 3.12; Si -1.09 -4.78 6.14; Si 6.04 -3.91 3.22; Si 0.46 -2.49 7.60; Si -6.31 1.41 4.75; Ru -6.82 3.93 -2.18; Si 2.93 -0.69 7.63; Si -5.05 -2.11 6.14; N 2.21 -2.30 7.63; Ru 5.37 -4.64 -4.31; Si -5.05 5.76 3.23; N 2.23 2.64 7.57; Ru 6.72 -2.30 -4.35; N 6.57 -4.82 1.82; N 4.25 -3.75 6.18; Si -3.51 0.17 7.63; Ru -5.45 4.72 -4.31; Ru -6.82 2.37 -4.31; Si 5.68 -0.88 6.14; N -4.31 -3.72 6.19; N -2.07 3.05 7.57; N 4.25 4.06 6.16; Ru 1.31 -5.41 -6.46; Ru 5.37 1.60 -6.47; N -4.31 4.09 6.16; Ru -1.41 -5.43 -6.46; Ru 3.99 3.93 -6.47; Ru -4.08 3.93 -6.47; Ru -5.45 1.61 -6.46; Ru -0.04 -0.01 -8.63; Ru 6.71 -5.41 -2.24; Ru 8.10 -3.07 -2.13; N -4.54 -1.27 7.59; Ru 5.35 -3.09 -6.47; Ru 2.64 0.03 -8.55; N 4.69 -0.86 7.59; N -7.01 3.02 4.72; Ru -2.74 0.06 -8.56; Si -7.45 3.86 3.23; N -4.55 1.60 7.63; Si -0.76 -0.01 9.00; Ru 1.28 -2.29 -8.66; Ru -1.41 -2.32 -8.63; Ru 1.35 2.40 -8.64; Ru -1.43 2.41 -8.64; Si -3.84 3.21 7.59; Si 3.26 -3.73 7.63; N -0.04 1.60 9.02; N -2.08 -4.76 7.59; Si 3.25 4.08 7.59; N -6.82 0.56 6.18; Ru 8.03 -4.55 -0.01; N -6.80 5.50 3.16; Si 0.45 5.32 7.63; N 6.49 -4.77 4.70; Si 1.71 1.79 9.00; Ru 4.01 -5.43 -6.47; Ru 6.72 -0.73 -6.47; N 6.72 -2.30 6.13; N 2.44 0.17 9.07; N -2.52 0.17 9.07; Ru -8.13 4.76 -0.13; Si 6.00 -3.92 6.14; N 2.23 -5.17 7.58; Si -1.08 3.03 9.00; N -0.04 -3.34 9.02; N 2.21 5.51 7.63; Si -3.84 -4.59 7.63; Ru -0.06 -4.63 -8.53; Ru 3.97 -2.27 -8.59; Ru -0.02 4.71 -8.55; Si -5.05 5.70 6.14; Ru -4.09 -2.28 -8.62; Ru 4.03 2.38 -8.63; Ru -4.07 2.39 -8.66; Si -6.31 1.41 7.63; N -0.05 4.46 9.07; Ru 2.68 -4.63 -8.61; Ru 5.34 0.04 -8.62; Ru -5.40 0.06 -8.59; Ru -2.77 -4.64 -8.61; Ru -6.80 3.93 -6.46; Ru 2.66 4.69 -8.66; Ru -2.76 4.74 -8.63; Ru 8.07 -4.63 -4.30; Si -1.08 -4.77 9.01; Ru -8.16 4.73 -4.31; N -0.23 -0.89 10.41; Si -7.51 3.88 6.14; Si -5.05 -2.11 9.02; N -6.80 5.50 6.13; Si 5.67 -0.88 9.02; N 4.25 -3.75 9.07; N -4.32 -3.72 9.07; Ru -0.04 1.60 -10.61; N 4.23 4.07 9.02; N -7.04 3.02 7.59; Si 0.49 -2.50 10.48; N -4.32 4.07 9.02; Ru 6.71 -5.43 -6.49; Ru 8.08 -3.09 -6.47; Ru -1.47 -0.80 -10.69; Ru 1.34 -0.72 -10.78; Si 2.90 -0.68 10.55; N 2.21 2.68 10.41; N -2.11 3.01 10.41; Ru 9.43 -5.36 -2.19; N 6.48 -4.78 7.59; N 2.24 -2.31 10.61; Si -3.49 0.19 10.55; Ru 6.72 -2.30 -8.58; Ru 2.75 1.57 -10.69; Ru -0.05 -3.10 -10.72; Ru -5.42 4.73 -8.53; Ru 5.38 -4.67 -8.62; Ru -6.80 2.36 -8.61; Ru -2.74 1.56 -10.78; N -6.82 0.56 9.07; Ru 2.65 -3.06 -10.66; N -4.53 -1.21 10.42; N 4.63 -0.88 10.42; N 6.72 -2.30 9.05; Ru 4.03 -0.74 -10.76; Ru -1.41 4.03 -10.69; Si 6.00 -3.92 9.02; Ru -4.10 -0.76 -10.76; Ru -2.84 -3.14 -10.73; Ru 1.28 3.95 -10.78; Si -3.86 3.19 10.48; N -2.10 -4.78 10.42; N -4.57 1.58 10.61; Si 3.28 -3.75 10.56; Si 3.25 4.11 10.48; Si -5.04 5.68 9.01; Si 0.46 5.29 10.55; N 2.23 -5.14 10.42; Si -0.68 -0.05 11.84; N -0.04 1.60 11.79; Ru 1.34 -5.39 -10.56; Ru -1.44 -5.42 -10.56; Ru -5.43 1.60 -10.66; Si 1.70 1.87 11.84; Ru 4.03 3.94 -10.72; Si -3.84 -4.56 10.56; Ru -4.11 3.96 -10.72; Ru 5.46 1.55 -10.73; N 2.20 5.53 10.61; Ru 5.31 -3.03 -10.57; N 2.36 0.21 11.98; N -2.45 0.22 11.98; Si -1.15 2.98 11.84; N -0.08 -3.38 11.81; Si -7.53 3.89 9.01; Si -6.33 1.39 10.56; N -6.80 5.50 9.04; Ru 6.79 -0.73 -10.57; Ru 4.01 -5.32 -10.73; Ru 9.43 -5.44 -6.46; Ru 8.06 -4.70 -8.59; Ru -8.16 4.69 -8.53; N -0.04 4.37 11.98; Si -1.09 -4.74 11.82; N -7.01 3.00 10.42; Si -4.98 -2.01 11.88; Ru -6.78 3.90 -10.56; Si 5.55 -0.87 11.88; N -4.17 -3.58 11.98; N 4.28 4.05 11.81; N 6.53 -4.82 10.42; N -4.33 4.12 11.81; N 4.30 -3.94 11.98; Ru 8.04 -3.16 -10.57; Ru 6.70 -5.42 -10.76; N 6.72 -2.30 11.82; N -7.02 0.61 11.98; Si 6.06 -4.03 11.88; Si -5.01 5.67 11.82; Si -7.55 3.87 11.82; N -6.80 5.50 11.82; Ru 9.41 -5.45 -10.66"}, "run_times": ["relaxations with the learned potential PET-MAD, which propose the guest's sites, 3 runs (96 to 318 atoms): 136 to 605 s each on 16 vCPUs (AMD EPYC).", "r²SCAN relaxation, 4 runs (96 to 97 atoms): 80 to 563 s each on 8 vCPUs (AMD EPYC, Intel Xeon).", "r²SCAN single point, with a search for lower electronic states, in the DFT code, 2 runs (96 atoms): 664 to 874 s each on 8 vCPUs (AMD EPYC).", "PBEsol stresses of the perfect crystal, for its lattice, in the DFT code (2 atoms): 13 s on 16 vCPUs (AMD EPYC).", "PBEsol single point, with a search for lower electronic states, in the DFT code, 2 runs (96 atoms): 578 to 681 s each on 8 vCPUs (AMD EPYC).", "RPBE stresses of the perfect crystal, for its lattice, in the DFT code (2 atoms): 13 s on 16 vCPUs (AMD EPYC).", "RPBE single point, with a search for lower electronic states, in the DFT code, 2 runs (96 atoms): 578 to 588 s each on 8 vCPUs (AMD EPYC).", "r²SCAN relaxation, 10 runs (318 atoms): 439 to 873 s each on 16 vCPUs (AMD EPYC, Intel Xeon).", "r²SCAN single point, with a search for lower electronic states, in the DFT code, 12 runs (318 atoms): 98 to 161 s each on one H200.", "PBEsol single point, with a search for lower electronic states, in the DFT code, 5 runs (318 atoms): 60 to 80 s each on one H200.", "RPBE single point, with a search for lower electronic states, in the DFT code, 5 runs (318 atoms): 56 to 89 s each on one H200.", "r²SCAN relaxation, 8 runs (318 to 319 atoms): 20 to 41 s each on one H200.", "r²SCAN relaxation, 2 runs (318 to 319 atoms): 29 to 55 s each on one H100.", "r²SCAN single point, with a search for lower electronic states, in the DFT code (319 atoms): 151 s on one H100.", "PBEsol single point, with a search for lower electronic states, in the DFT code (319 atoms): 100 s on one H100.", "RPBE single point, with a search for lower electronic states, in the DFT code (319 atoms): 118 s on one H100."]}